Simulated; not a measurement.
{"material": "amorphous Zn₅₂Ga₂₄Al₁₇Zr₇ oxide", "nominal_atomic_percent": {"Al": 7.47, "Ga": 10.55, "O": 56.04, "Zn": 22.86, "Zr": 3.08}, "how_its_cells_were_made": "The learned potential PET-MAD-S 1.6 cooled 6 melts of about 100 atoms (starting temperature 3100 to 3600 K) at 67 to 80 K/ps, with its pressure corrected to DFT's, to 45% of their starting temperature, and then to 300 K in a few ps. VASP, in r²SCAN+rVV10 without spin, then relaxed each glass's atoms and volume at 0 K. Springs kept the hot anions from pairing. So fast a quench leaves more disorder than a real glass has, and the composition may really crystallise or unmix.", "cells": 6, "density": {"method": "The volume that VASP's r²SCAN+rVV10 gave after the learned potential's quench.", "known_error": "It was 4% from the measured density (root mean square) in 45 oxide glasses and dense films.", "g_per_cm3": 4.94}, "thermal_conductivity": {"method": "Calculated by the harmonic theory of Allen and Feldman, in r²SCAN+rVV10 without spin, by our plane-wave PAW DFT code. That relaxed each cell's atoms again at its volume, to 0.003 eV/Å, and found its force constants by perturbation theory, at 500 eV and Γ. They were interpolated to 4×4×4 wavevectors, with the long-ranged forces of the Born charges. A mode's diffusivity sums its couplings to the others by the heat flux, and we gave that sum's delta function a Gaussian's standard deviation of 1 to 1.1 meV, which is four spacings of the lower half of the modes. The modes have Bose–Einstein statistics, and the structure is frozen at every temperature. Anharmonicity, the long free paths of sound waves, any electrons' heat and a film's interfaces are left out.", "known_error": "It usually reads low, and it failed its check on films. For about 55 bulk oxide glasses at room temperature, it gave a median 0.8 of the measured value, and 0.65 to 1.1 for eight in ten. About a quarter of those were measured as diffusivities, which we multiplied by our own heat capacities. For 19 oxide and nitride films the median was 0.8 too, but that range was 0.5 to 1.6, and it predicted the changes between one laboratory's films no better than assuming none. In–Zn and In–Ga–Zn oxides read 0.45 to 0.75, and no oxide of Hf or Zr could be checked. Other temperatures are nearly unchecked, and the cold values can be much lower still, as Si₃N₄'s was at 100 K.", "numerical_tests": "In tests on three to fourteen oxide cells each, other k-points, a higher cutoff or HSE06 moved the value at 300 K by under 2%. Twice the atoms moved Al₂O₃'s by 2%, and SiO₂'s by −1 ± 8%. VASP's force constants, with our own sum, agreed within 3% in two cells.", "at_300_k_w_per_m_k": 0.808, "its_standard_error_over_the_cells": 0.01, "by_cell_at_300_k_w_per_m_k": {"1": 0.829, "2": 0.792, "3": 0.797, "4": 0.774, "5": 0.862, "6": 0.795}, "thermal_diffusivity_at_300_k_mm2_per_s": 0.313, "by_temperature_w_per_m_k": {"100 K": 0.455, "150 K": 0.598, "200 K": 0.694, "250 K": 0.761, "300 K": 0.808, "400 K": 0.867, "500 K": 0.899, "600 K": 0.918}}, "minimum_thermal_conductivity": {"method": "Cahill and Pohl's formula, for comparison, with the speeds of sound from Voigt's averages of VASP's r²SCAN+rVV10 elastic constants. For those a learned potential proposed how the ions follow a strain.", "known_error": "For about 75 oxides and nitrides, the value at 300 K was a median 1.0 times the measured one, and 0.7 to 1.6 for eight in ten. Such cells' Young's moduli average about a fifth under the measured ones, so the speeds are probably a tenth low.", "longitudinal_and_transverse_speeds_km_per_s": [5.48, 2.76], "at_300_k_w_per_m_k": 1.0, "at_high_temperature_w_per_m_k": 1.2}, "thermodynamics": {"method": "Our harmonic sums over the same r²SCAN+rVV10 modes of our DFT code, at constant volume.", "known_error": "They weren't checked against measurements. They leave out anharmonicity, expansion, the glass transition and the configurational entropy.", "heat_capacity_j_per_g_k": {"100 K": 0.228, "150 K": 0.333, "200 K": 0.415, "250 K": 0.477, "300 K": 0.523, "400 K": 0.582, "500 K": 0.616, "600 K": 0.637}, "vibrational_entropy_at_300_k_j_per_k_and_mole_of_atoms": 20.5, "zero_point_energy_mev_per_atom": 68.0}, "vibrations": {"method": "Our sums over the same harmonic r²SCAN+rVV10 modes and Allen–Feldman diffusivities of our DFT code, with the cells pooled. A participation ratio is 1 where all atoms share a mode's energy equally.", "known_error": "They weren't checked against measurements. In four cells of various glasses, VASP's wavenumbers agreed within about 5 cm⁻¹ (root mean square). So small a cell describes the lowest band poorly, and overstates a localised mode's participation ratio.", "columns": ["per cent of the modes", "their mean diffusivity in mm²/s", "per cent of the conductivity at 300 K", "their mean participation ratio at Γ", "per cent of the infrared intensity at Γ, by the Born charges of every cell"], "by_wavenumber_per_cm": {"0 to 50": [1.3, 1.02, 5.7, 0.18, 0.2], "50 to 100": [8.7, 0.456, 16.5, 0.27, 1.2], "100 to 150": [11.4, 0.413, 19.3, 0.32, 1.8], "150 to 200": [9.6, 0.386, 14.7, 0.39, 3.2], "200 to 250": [8.2, 0.337, 10.7, 0.41, 4.2], "250 to 300": [7.4, 0.272, 7.4, 0.41, 5.6], "300 to 350": [6.3, 0.21, 4.6, 0.36, 6.6], "350 to 400": [6.4, 0.203, 4.2, 0.3, 9.7], "400 to 450": [5.6, 0.194, 3.3, 0.27, 8.1], "450 to 500": [5.6, 0.203, 3.2, 0.24, 11.4], "500 to 550": [5.3, 0.204, 2.8, 0.23, 9.8], "550 to 600": [5.2, 0.194, 2.4, 0.2, 9.4], "600 to 650": [4.8, 0.196, 2.0, 0.18, 7.2], "650 to 700": [4.1, 0.174, 1.3, 0.16, 6.8], "700 to 750": [3.5, 0.14, 0.8, 0.12, 4.6], "750 to 800": [3.3, 0.136, 0.7, 0.12, 4.3], "800 to 850": [2.0, 0.114, 0.3, 0.07, 3.7], "850 to 900": [1.0, 0.066, 0.1, 0.04, 1.9], "900 to 950": [0.2, 0.015, 0.0, 0.03, 0.3]}}, "dielectric_response": {"method": "Perturbation theory in r²SCAN+rVV10 by our DFT code, on a shifted 2×2×2 mesh, with the ions' part from the harmonic modes at Γ. One soft mode can dominate that part in a cell, so these are medians over every cell.", "known_error": "These weren't themselves checked against measurements. In 356 oxide cells both constants were a median 2% above those of a method in VASP, whose static constant erred by about 25% against measured oxides. That one was 1.6 to 1.8 times too high for five of nine films with much La or Zr, and only 0.4 to 0.6 of the four highest measured constants, those of Nb₂O₅, SrTa₂O₆, LaLuO₃ and a bismuth borate.", "electronic_dielectric_constant": 3.68, "static_dielectric_constant": 12.5, "mean_born_charges_e": {"Al": 2.78, "Ga": 2.86, "O": -2.02, "Zn": 2.09, "Zr": 4.71}}, "run_times": ["r²SCAN+rVV10 relaxation, perturbation theory with a field and Allen–Feldman sums in our DFT code, 6 runs (98 to 100 atoms): 533 to 616 s each on 16 vCPUs (AMD EPYC)."]}